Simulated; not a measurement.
{"formula": "NiPd5P", "space_group": "P4/mmm", "property": "electric field gradients and quadrupole couplings", "method": {"name": "r²SCAN", "program": "our DFT code", "known_error": "These runs use our DFT code's usual PAW data, as the ground state did."}, "notes": ["The gradients are for atoms at rest. Vzz is the tensor's principal value of largest size. A coupling is the size of eQVzz/h, for the isotope's tabulated quadrupole moment Q (Stone, IAEA, INDC(NDS)-0833, 2021). A site's number counts its element's sites in the structure's order.", "The remaining notes are on the crystal's structure and ground state.", "r²SCAN can give a metal moments that are too large, or that the real one lacks, and can choose the wrong order."], "caution": "Some of these results are doubtful; see the notes after them.", "structure": {"cell": {"a": 3.889, "c": 6.742}, "sites": [["Ni", "1a", 0, 0, 0], ["Pd", "1c", 0.5, 0.5, 0], ["Pd", "4i", 0, 0.5, 0.2902], ["P", "1d", 0.5, 0.5, 0.5]], "relaxed_in": "r²SCAN", "starting_structure": "a calculated one from the Open Quantum Materials Database"}, "values": {"sites": {"Ni": {"Vzz_1e21_V_per_m2": 3.16, "asymmetry": 0.17, "Vzz_axis": "at right angles to c", "isotope": "61Ni", "quadrupole_coupling_size_MHz": 12.4, "highest_NQR_line_MHz": 6.21}, "Pd1": {"Vzz_1e21_V_per_m2": null}, "Pd2": {"Vzz_1e21_V_per_m2": null}, "P": {"Vzz_1e21_V_per_m2": -0.87, "asymmetry": 0.42}}}, "ground_state": {"method": "r²SCAN", "program": "our DFT code", "energy_above_hull_meV_per_atom": 44, "magnetic_order": "antiferromagnetic"}, "notes_on_the_results": {"notes": ["In 10²¹ V/m², Vzz comes out as −3.37 (asymmetry 0.16) at Pd1 and −1.65 (asymmetry 0.57) at Pd2. That isn't given as a value, since it's what is left of large parts that cancel, on which our codes have disagreed.", "At Ni, a coarser mesh of k-points changes the gradient by 5%.", "The gradient at Ni is less sure than the known error says. In our repeats of gradients over 0.3 × 10²¹ V/m² that passed our other checks, our DFT code's and VASP's sizes differed by over a quarter at 17 of 48 sites of Ni, against 4% of the sites of most other elements.", "At P, a coarser mesh of k-points may change the gradient by up to a quarter, or by 0.04 × 10²¹ V/m² where it is small.", "The gradients are those of the magnetic state, whose order, uneven filling of the orbitals or slight distortion can give a site a gradient or an asymmetry that the structure's symmetry forbids. Where it makes a site's atoms differ, the largest is given. Vzz runs from −1.65 to +1.21 at Pd2. An NQR line leaves out the hyperfine field of that order, which would split it.", "The remaining notes are on the crystal's structure and ground state.", "In its magnetic order, a distortion strains the crystal by up to 0.8% and shifts atoms by up to 0.01 Å, which is averaged out in the structure that is given."]}, "run_times": {"this_property": ["Our DFT code, r²SCAN single point with electric field gradients (14 atoms, 896 k-points, spin-polarised): 3.5 min on 16 vCPUs (Intel Xeon).", "Our DFT code, r²SCAN single point with electric field gradients on a coarser k-mesh as a check (14 atoms, 480 k-points, spin-polarised): 61 s on 16 vCPUs (Intel Xeon).", "Together these used 73 vCPU-minutes."]}}